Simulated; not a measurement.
{"material": "RuAl(110) on SnO₂(101) (rutile structure)", "family": "metal films on ceramics with which they would react", "design": {"metal": "RuAl(110)", "substrate": "SnO2(101)"}, "interface": "RuAl(110) on SnO₂(101) (rutile structure)", "metal_structure": "caesium chloride", "model": "A clean film on a clean face, at 0 K. It is strained to a common cell with at least six of its atoms to a layer, and never to a smaller one or a multiple of that, even where the two lattices match, so it usually meets the face at many different sites. The work of adhesion is the work to part them, or twice the metal's surface energy if that is less. The contact angle follows from it by the Young–Dupré equation.", "method": "r²SCAN+rVV10 with PAW at 450 eV, in the DFT code. The learned potential PET-MAD searched for the face's reconstruction and the film's placing, and DFT relaxed the lowest that it found, with the ceramic's lower half held and the film's outer layers rigid. There is no dipole correction. Each material's crystal and surface energy, and an insulator's band edges, were calculated once beforehand, and aren't among this design's timed runs.", "check_against_measurements": {"summary": "This method failed its check. On 45 pairs that would react, changes in the work of adhesion were 1.3 J/m² from those of liquid drops, mostly read at second hand, where 0.45 was allowed and predicting none gives 0.94. Under half of the large changes had the right sign. The drops' works were divided by 0.78, for temperature. A real drop lies on the products of its reaction, while this film lies on the unreacted crystal. The angle was not scored, and the height and any barrier are unchecked.", "properties": {}}, "warnings": ["A barrier below about 1 eV may be no barrier at all, since r²SCAN's Fermi level stops near its own conduction edge, which lies up to 0.8 eV below HSE06's.", "The film is perfectly ordered, and none of its elements is let gather at a face. Its contact angle is only formal."], "caution": "Some of these results are doubtful; see the notes after them.", "work_of_adhesion_J_per_m2": 2.83, "work_to_part_J_per_m2": 2.83, "work_to_part_before_sides_relax_J_per_m2": 5.12, "work_to_part_by_PET_MAD_J_per_m2": 2.43, "given_back_as_sides_relax_J_per_m2": {"film": 0.18, "ceramic": 2.11}, "contact_angle_degrees": 87, "metal_surface_energy_J_per_m2": 2.7, "ceramic_surface_energy_mean_of_both_faces_J_per_m2": 1.94, "first_layer_above_highest_ceramic_atom_angstrom": 0.97, "first_layer_to_nearest_ceramic_atom": {"Al–O": {"least_angstrom": 1.77, "mean_angstrom": 1.99, "film_atoms": 8, "film_atoms_near_the_least": 6, "near_means_within_angstrom": 0.35}, "Al–Sn": {"least_angstrom": 2.7, "mean_angstrom": 3.08, "film_atoms": 8, "film_atoms_near_the_least": 2, "near_means_within_angstrom": 0.35}, "Ru–O": {"least_angstrom": 2.08, "mean_angstrom": 2.22, "film_atoms": 8, "film_atoms_near_the_least": 7, "near_means_within_angstrom": 0.35}, "Ru–Sn": {"least_angstrom": 2.62, "mean_angstrom": 2.81, "film_atoms": 8, "film_atoms_near_the_least": 6, "near_means_within_angstrom": 0.35}}, "in_the_top_angstrom_of_a_cell_of_the_bare_face": "2 O and 2 Sn", "area_angstrom2": 108.6, "film_principal_strains": [0.0649, 0.0174], "angle_as_laid_between_film_shortest_in_plane_bond_and_face_shortest_repeat_degrees": 40.7, "k_mesh": [4, 2, 1], "electron_barrier_with_HSE06_edges_eV": -0.16, "ceramic_HSE06_gap_on_its_mesh_eV": 2.92, "barrier_range_over_the_middle_atoms_eV": 0.57, "barrier_definition": "The bulk's HSE06 conduction edge, lined up on the electrostatic potential at the slab's middle atoms, less the slab's r²SCAN+rVV10 Fermi level. The range is the span of those atoms' line-ups. That span is between single sites of a thin, relaxed slab, and isn't the mean's error. In 173 test designs the innermost atoms alone moved the mean by at most about 0.25 eV.", "bulk_HSE06_and_r2SCAN_edges_seconds_on_16_CPUs": 33, "crystals": ["RuAl is indexed in Pm-3m, with a = 2.977 Å, as DFT relaxed it. It started from the Crystallography Open Database's entry 1527371, which PET-MAD relaxed first."], "structure_relaxed_by_PET_MAD": {"cell_angstrom": [[-5.723, 4.746, 0.0], [-11.445, -9.492, 0.0], [0.0, 0.0, 28.602]], "elements": ["O", "O", "O", "O", "O", "O", "O", "O", "Sn", "Sn", "Sn", "Sn", "Sn", "Sn", "Sn", "Sn", "O", "O", "O", "O", "O", "O", "O", "O", "O", "O", "O", "O", "O", "O", "O", "O", "Sn", "Sn", "Sn", "Sn", "Sn", "Sn", "Sn", "Sn", "O", "O", "O", "O", "O", "O", "O", "O", "O", "O", "O", "O", "O", "O", "O", "O", "Sn", "Sn", "Sn", "Sn", "Sn", "Sn", "Sn", "Sn", "O", "O", "O", "O", "O", "O", "O", "O", "O", "O", "O", "O", "O", "O", "O", "O", "Sn", "Sn", "Sn", "Sn", "Sn", "Sn", "Sn", "Sn", "O", "O", "O", "O", "O", "O", "O", "O", "Al", "Al", "Al", "Al", "Al", "Al", "Al", "Al", "Ru", "Ru", "Ru", "Ru", "Ru", "Ru", "Ru", "Ru", "Al", "Al", "Al", "Al", "Al", "Al", "Al", "Al", "Ru", "Ru", "Ru", "Ru", "Ru", "Ru", "Ru", "Ru", "Al", "Al", "Al", "Al", "Al", "Al", "Al", "Al", "Ru", "Ru", "Ru", "Ru", "Ru", "Ru", "Ru", "Ru", "Al", "Al", "Al", "Al", "Al", "Al", "Al", "Al", "Ru", "Ru", "Ru", "Ru", "Ru", "Ru", "Ru", "Ru"], "positions_angstrom": [[-10.462, -1.494, 5.5], [-10.462, -6.24, 5.5], [-4.739, 3.252, 5.5], [-4.739, -1.494, 5.5], [-7.601, -0.881, 5.5], [-7.601, -5.627, 5.5], [-13.323, -5.627, 5.5], [-1.878, -0.881, 5.5], [-6.362, -2.191, 6.372], [-12.085, -2.191, 6.372], [-12.085, -6.936, 6.372], [-6.362, 2.555, 6.372], [-9.223, -4.93, 6.372], [-14.946, -4.93, 6.372], [-3.501, -0.184, 6.372], [-9.223, -0.184, 6.372], [-8.072, -3.282, 7.063], [-13.795, -3.282, 7.063], [-2.35, 1.464, 7.063], [-8.072, 1.464, 7.063], [-10.933, -3.838, 7.063], [-10.933, -8.584, 7.063], [-5.211, 0.908, 7.063], [-5.211, -3.838, 7.063], [-6.555, -1.454, 8.25], [-12.278, -1.454, 8.25], [-12.278, -6.2, 8.25], [-6.555, 3.292, 8.25], [-9.416, -0.92, 8.251], [-9.416, -5.666, 8.251], [-15.139, -5.666, 8.251], [-3.694, -0.92, 8.251], [-8.227, -2.419, 8.975], [-13.949, -2.419, 8.975], [-13.949, -7.165, 8.975], [-8.227, 2.327, 8.975], [-11.088, -4.701, 8.975], [-16.811, -4.701, 8.975], [-5.366, 0.045, 8.975], [-11.088, 0.045, 8.975], [-7.017, -3.824, 9.797], [-12.74, -3.824, 9.797], [-1.295, 0.922, 9.797], [-7.017, 0.922, 9.797], [-9.879, -3.295, 9.797], [-9.879, -8.041, 9.797], [-4.156, 1.451, 9.797], [-4.156, -3.295, 9.797], [-11.204, -0.911, 10.825], [-11.202, -5.648, 10.829], [-5.465, 3.86, 10.87], [-5.468, -0.866, 10.884], [-8.332, -1.444, 10.863], [-8.356, -6.26, 10.844], [-14.058, -6.239, 10.859], [-2.594, -1.495, 10.853], [-10.016, -2.337, 11.632], [-10.047, -7.154, 11.62], [-4.281, 2.355, 11.675], [-4.258, -2.374, 11.642], [-7.177, -4.803, 11.575], [-12.872, -4.74, 11.611], [-1.44, 0.029, 11.642], [-7.151, 0.057, 11.667], [-5.93, -3.378, 12.373], [-11.644, -3.296, 12.498], [-11.65, -8.056, 12.554], [-5.908, 1.455, 12.629], [-8.762, -3.759, 12.423], [-14.466, -3.761, 12.548], [-3.1, 0.885, 12.567], [-8.788, 0.923, 12.617], [-10.162, -1.49, 13.557], [-10.152, -6.169, 13.387], [-4.344, 3.346, 13.517], [-4.505, -1.57, 13.515], [-7.25, -0.877, 13.533], [-7.238, -5.578, 13.474], [-12.974, -5.651, 13.428], [-1.521, -0.91, 13.427], [-6.262, -2.484, 14.11], [-11.854, -2.395, 14.35], [-11.799, -7.004, 14.338], [-6.042, 2.553, 14.407], [-8.989, -4.774, 14.17], [-14.58, -4.738, 14.364], [-3.193, -0.248, 14.41], [-8.933, -0.148, 14.477], [-7.969, -3.217, 15.142], [-14.308, -1.234, 15.874], [-1.648, 1.19, 15.328], [-7.934, 2.568, 15.457], [-10.617, -4.174, 15.22], [-10.274, -8.057, 15.342], [-5.743, 0.778, 15.766], [-5.382, -3.509, 15.59], [-24.093, -4.46, 17.012], [-19.644, -3.105, 16.911], [-27.591, -8.415, 16.945], [-23.074, -7.231, 17.073], [-24.637, -1.376, 17.02], [-31.887, -9.705, 17.059], [-27.011, -11.595, 16.837], [-28.146, -5.444, 16.996], [-26.378, -3.415, 16.779], [-22.114, -2.293, 16.857], [-30.022, -7.269, 16.797], [-25.619, -6.522, 16.754], [-21.469, -5.057, 16.862], [-17.221, -4.058, 16.917], [-29.349, -10.385, 16.764], [-24.938, -9.19, 16.979], [-26.074, -4.893, 18.916], [-21.767, -3.718, 18.992], [-29.657, -8.973, 18.916], [-25.371, -7.829, 18.995], [-21.031, -6.656, 18.929], [-22.503, -0.756, 18.945], [-28.946, -11.976, 18.881], [-30.368, -6.07, 18.995], [-24.28, -2.859, 18.953], [-19.967, -1.637, 18.951], [-27.843, -6.961, 18.958], [-23.561, -5.782, 19.008], [-19.278, -4.602, 18.946], [-32.156, -8.13, 18.922], [-27.156, -9.94, 18.896], [-22.812, -8.745, 18.989], [-23.92, -4.298, 20.996], [-19.628, -3.111, 20.996], [-27.496, -8.45, 20.996], [-23.204, -7.264, 20.996], [-24.635, -1.331, 20.996], [-31.788, -9.637, 20.996], [-26.781, -11.416, 20.996], [-28.212, -5.484, 20.996], [-26.423, -3.408, 20.997], [-22.131, -2.221, 20.997], [-30.0, -7.56, 20.997], [-25.708, -6.374, 20.997], [-21.416, -5.187, 20.997], [-17.124, -4.001, 20.997], [-29.284, -10.527, 20.997], [-24.993, -9.34, 20.997], [-26.066, -4.891, 23.102], [-21.774, -3.704, 23.102], [-29.642, -9.044, 23.102], [-25.35, -7.857, 23.102], [-21.058, -6.67, 23.102], [-22.489, -0.738, 23.102], [-28.927, -12.01, 23.102], [-30.358, -6.077, 23.102], [-24.277, -2.814, 23.102], [-19.985, -1.628, 23.102], [-27.854, -6.967, 23.102], [-23.562, -5.781, 23.102], [-19.27, -4.594, 23.102], [-32.146, -8.154, 23.102], [-27.139, -9.933, 23.102], [-22.847, -8.747, 23.102]]}, "structure_relaxed_by_DFT": {"cell_angstrom": [[-5.723, 4.746, 0.0], [-11.445, -9.492, 0.0], [0.0, 0.0, 28.602]], "elements": ["O", "O", "O", "O", "O", "O", "O", "O", "Sn", "Sn", "Sn", "Sn", "Sn", "Sn", "Sn", "Sn", "O", "O", "O", "O", "O", "O", "O", "O", "O", "O", "O", "O", "O", "O", "O", "O", "Sn", "Sn", "Sn", "Sn", "Sn", "Sn", "Sn", "Sn", "O", "O", "O", "O", "O", "O", "O", "O", "O", "O", "O", "O", "O", "O", "O", "O", "Sn", "Sn", "Sn", "Sn", "Sn", "Sn", "Sn", "Sn", "O", "O", "O", "O", "O", "O", "O", "O", "O", "O", "O", "O", "O", "O", "O", "O", "Sn", "Sn", "Sn", "Sn", "Sn", "Sn", "Sn", "Sn", "O", "O", "O", "O", "O", "O", "O", "O", "Al", "Al", "Al", "Al", "Al", "Al", "Al", "Al", "Ru", "Ru", "Ru", "Ru", "Ru", "Ru", "Ru", "Ru", "Al", "Al", "Al", "Al", "Al", "Al", "Al", "Al", "Ru", "Ru", "Ru", "Ru", "Ru", "Ru", "Ru", "Ru", "Al", "Al", "Al", "Al", "Al", "Al", "Al", "Al", "Ru", "Ru", "Ru", "Ru", "Ru", "Ru", "Ru", "Ru", "Al", "Al", "Al", "Al", "Al", "Al", "Al", "Al", "Ru", "Ru", "Ru", "Ru", "Ru", "Ru", "Ru", "Ru"], "positions_angstrom": [[-10.462, -1.494, 5.5], [-10.462, -6.24, 5.5], [-4.739, 3.252, 5.5], [-4.739, -1.494, 5.5], [-7.601, -0.881, 5.5], [-7.601, -5.627, 5.5], [-13.323, -5.627, 5.5], [-1.878, -0.881, 5.5], [-6.362, -2.191, 6.372], [-12.085, -2.191, 6.372], [-12.085, -6.936, 6.372], [-6.362, 2.555, 6.372], [-9.223, -4.93, 6.372], [-14.946, -4.93, 6.372], [-3.501, -0.184, 6.372], [-9.223, -0.184, 6.372], [-8.072, -3.282, 7.063], [-13.795, -3.282, 7.063], [-2.35, 1.464, 7.063], [-8.072, 1.464, 7.063], [-10.933, -3.838, 7.063], [-10.933, -8.584, 7.063], [-5.211, 0.908, 7.063], [-5.211, -3.838, 7.063], [-6.555, -1.454, 8.25], [-12.278, -1.454, 8.25], [-12.278, -6.2, 8.25], [-6.555, 3.292, 8.25], [-9.416, -0.92, 8.251], [-9.416, -5.666, 8.251], [-15.139, -5.666, 8.251], [-3.694, -0.92, 8.251], [-8.227, -2.419, 8.975], [-13.949, -2.419, 8.975], [-13.949, -7.165, 8.975], [-8.227, 2.327, 8.975], [-11.088, -4.701, 8.975], [-16.811, -4.701, 8.975], [-5.366, 0.045, 8.975], [-11.088, 0.045, 8.975], [-7.017, -3.824, 9.797], [-12.74, -3.824, 9.797], [-1.295, 0.922, 9.797], [-7.017, 0.922, 9.797], [-9.879, -3.295, 9.797], [-9.879, -8.041, 9.797], [-4.156, 1.451, 9.797], [-4.156, -3.295, 9.797], [-11.201, -0.913, 10.816], [-11.2, -5.668, 10.806], [-5.471, 3.842, 10.841], [-5.476, -0.884, 10.859], [-8.34, -1.436, 10.84], [-8.35, -6.248, 10.824], [-14.063, -6.226, 10.833], [-2.607, -1.492, 10.838], [-10.011, -2.339, 11.634], [-10.028, -7.159, 11.622], [-4.276, 2.359, 11.671], [-4.269, -2.384, 11.646], [-7.166, -4.794, 11.588], [-12.859, -4.76, 11.611], [-1.434, 0.023, 11.637], [-7.148, 0.045, 11.665], [-5.945, -3.371, 12.416], [-11.634, -3.326, 12.484], [-11.634, -8.074, 12.53], [-5.905, 1.438, 12.612], [-8.786, -3.785, 12.401], [-14.445, -3.763, 12.543], [-3.09, 0.901, 12.55], [-8.797, 0.913, 12.619], [-10.18, -1.487, 13.535], [-10.168, -6.157, 13.359], [-4.36, 3.376, 13.474], [-4.494, -1.548, 13.484], [-7.285, -0.924, 13.472], [-7.267, -5.64, 13.438], [-12.989, -5.713, 13.399], [-1.525, -0.942, 13.386], [-6.228, -2.443, 14.17], [-11.871, -2.415, 14.326], [-11.781, -7.024, 14.337], [-6.033, 2.544, 14.388], [-8.993, -4.797, 14.16], [-14.56, -4.774, 14.352], [-3.182, -0.257, 14.397], [-8.921, -0.184, 14.473], [-7.961, -3.278, 15.084], [-14.292, -1.19, 15.894], [-1.596, 1.105, 15.294], [-7.918, 2.584, 15.42], [-10.64, -4.221, 15.234], [-10.187, -8.069, 15.268], [-5.763, 0.785, 15.705], [-5.342, -3.603, 15.587], [-24.076, -4.427, 16.978], [-19.6, -3.098, 16.86], [-27.575, -8.332, 16.92], [-23.009, -7.175, 17.019], [-24.615, -1.339, 16.975], [-31.861, -9.668, 17.046], [-27.009, -11.567, 16.792], [-28.104, -5.425, 16.915], [-26.364, -3.362, 16.764], [-22.059, -2.248, 16.802], [-29.985, -7.296, 16.769], [-25.58, -6.496, 16.693], [-21.433, -5.05, 16.833], [-17.169, -4.031, 16.857], [-29.316, -10.293, 16.638], [-24.89, -9.106, 16.964], [-26.058, -4.87, 18.87], [-21.745, -3.679, 18.958], [-29.631, -8.963, 18.887], [-25.376, -7.795, 18.968], [-21.003, -6.622, 18.904], [-22.482, -0.735, 18.907], [-28.924, -11.96, 18.844], [-30.368, -6.054, 18.963], [-24.247, -2.828, 18.897], [-19.926, -1.625, 18.881], [-27.842, -6.918, 18.904], [-23.557, -5.762, 18.95], [-19.258, -4.573, 18.886], [-32.142, -8.089, 18.866], [-27.133, -9.9, 18.841], [-22.822, -8.736, 18.913], [-23.908, -4.272, 20.944], [-19.616, -3.086, 20.944], [-27.484, -8.425, 20.944], [-23.192, -7.238, 20.944], [-24.623, -1.306, 20.944], [-31.776, -9.611, 20.944], [-26.769, -11.391, 20.944], [-28.2, -5.459, 20.944], [-26.411, -3.382, 20.944], [-22.119, -2.196, 20.944], [-29.988, -7.535, 20.944], [-25.696, -6.348, 20.944], [-21.404, -5.162, 20.944], [-17.112, -3.976, 20.944], [-29.273, -10.501, 20.944], [-24.981, -9.315, 20.944], [-26.054, -4.865, 23.049], [-21.762, -3.679, 23.049], [-29.63, -9.018, 23.049], [-25.338, -7.832, 23.049], [-21.046, -6.645, 23.049], [-22.477, -0.713, 23.049], [-28.915, -11.984, 23.049], [-30.346, -6.052, 23.049], [-24.265, -2.789, 23.049], [-19.973, -1.602, 23.049], [-27.842, -6.942, 23.049], [-23.55, -5.755, 23.049], [-19.258, -4.569, 23.049], [-32.134, -8.128, 23.049], [-27.127, -9.908, 23.049], [-22.835, -8.721, 23.049]]}, "notes_on_the_results": {"known_limit": "The work to part is the strained film's, while the metal's surface energy is the unstrained one. The contact angle, the cap on the work of adhesion and any interface energy therefore mix the two, and may be biased where the strain changes the film's area by over 5%, as it does in this cell. The size of that bias wasn't calculated. The size of a negative barrier is unsure. Such a value says only that this method finds no barrier, with r²SCAN+rVV10's Fermi level above even HSE06's bulk conduction edge. Electrons can then enter the ceramic and bend its bands over 1 to 3 nm, so the value depends on the depth at which it's read, which here is the middle of a thin slab. On TiO₂ and titanates, and less so on NaTaO₃ and WO₃, a negative value may come more from the line-up than from bending, as it depends on which atoms place the edge. Which atoms place the edge correctly wasn't established.", "warnings": ["The ceramic's top, from which the height is taken, is at its highest O, and 0.77 Å above the bare face's. Of the atoms in its outer 1 Å, 7 of 8 O have risen by 0.11 to 0.77 Å and 4 of 8 Sn have risen by 0.10 to 0.22 Å. The rest have kept their heights within 0.1 Å.", "By PET-MAD's energies of known phases, these two would react, by 0.66 eV an atom. This is their contact before any new phase has grown."]}, "run_times": ["search of a film's placings with PET-MAD (160 atoms): 162 s on 16 vCPUs (AMD EPYC).", "r²SCAN+rVV10 relaxation of a slab, 6 runs (64 to 160 atoms): 68 to 2,337 s each on 16 vCPUs (Intel Xeon).", "r²SCAN+rVV10 levels of a slab (160 atoms): 84 s on 16 vCPUs (AMD EPYC)."]}